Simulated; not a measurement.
{"formula": "SrY2InO", "space_group": "P4/mmm", "property": "relaxed structure and formation energy", "method": {"name": "r²SCAN", "program": "dft", "known_error": "On compounds other than oxides and halides in our tests, it missed measured formation enthalpies by 0.06 eV per atom and volumes by 1.6% on average. Its competing phases and elements may have used any of our builds. Put on one zero, their energies agreed within 0.13 meV per atom in nine of ten, but about one magnetic run in fifty ended in another state."}, "notes": ["A learned potential took the relaxation's first steps, and DFT finished it. No distortion of lower symmetry was looked for, except any that an order of spins or orbitals brings, so the crystal may be unstable against one.", "The hull is built from a list of measured and predicted phases of these elements, in the same method. Most of those were relaxed by a learned potential and then loosely by DFT, which in a few left the potential's cell as it was.", "In our tests the cohesive energies of 22 transition metals missed by 0.4 eV per atom on average, and a compound carries its elements' errors in proportion.", "The states at the Fermi level are averaged over about 0.1 eV.", "Our list of phases has no other structure of this formula, so none was compared."], "structure": {"cell": {"a": 4.83, "c": 5.033}, "sites": [["Sr", "1a", 0, 0, 0], ["Y", "2e", 0, 0.5, 0.5], ["In", "1c", 0.5, 0.5, 0], ["O", "1b", 0, 0, 0.5]], "relaxed_in": "r²SCAN", "before_relaxation": {"source": "a calculated one from the Alexandria database", "space_group": "P4/mmm", "cell": {"a": 4.851, "c": 5.082}, "sites": [["Sr", "1a", 0, 0, 0], ["Y", "2e", 0, 0.5, 0.5], ["In", "1c", 0.5, 0.5, 0], ["O", "1b", 0, 0, 0.5]]}}, "values": {"formation_energy_eV_per_atom": -1.483, "energy_above_hull_meV_per_atom": 101, "cohesive_energy_eV_per_atom": 4.54, "band_gap_eV": 0.0, "states_at_fermi_level_per_eV_per_atom": 0.42, "unenhanced_sommerfeld_coefficient_mJ_per_K2_per_mol_of_atoms": 0.99, "density_g_per_cm3": 5.6, "volume_Å3_per_atom": 23.48, "magnetic_order": "none", "dimensions_of_bonding": 3, "is_polar": false, "nearest_neighbours_Å": {"Y–O": 2.42, "Sr–O": 2.52, "Sr–In": 3.42}, "neighbours": {"Sr": "2 O at 2.52 Å (180° apart) and 4 In at 3.42 Å", "Y": "2 O at 2.42 Å (180° apart), 4 Y at 3.42 Å, 4 Sr at 3.49 Å and 4 In at 3.49 Å", "In": "4 Sr at 3.42 Å and 8 Y at 3.49 Å [cuboctahedron]", "O": "4 Y at 2.42 Å and 2 Sr at 2.52 Å [OY₄Sr₂ octahedron]"}, "lowest_mixture_of_other_formulas": [{"formula": "Y3In2", "space_group": "I4/mcm", "share_of_atoms": 0.444, "formation_energy_eV_per_atom": -0.592, "structure_is_by_analogy": true}, {"formula": "Y2O3", "space_group": "Ia-3", "share_of_atoms": 0.333, "formation_energy_eV_per_atom": -3.871, "structure_is_from": "the Materials Project"}, {"formula": "Sr", "share_of_atoms": 0.143}, {"formula": "Sr28In11", "space_group": "Imm2", "share_of_atoms": 0.079, "formation_energy_eV_per_atom": -0.388, "structure_is_from": "the Materials Project"}], "energy_above_that_mixture_meV_per_atom": 101}, "notes_on_the_results": {"notes": ["The formation energy is relative to fcc Sr (ferromagnetic in r²SCAN, unlike the real metal; the moments lower that metal by about 8 meV per Sr atom), hcp Y (ferromagnetic in r²SCAN, unlike the real metal; the moments lower that metal by about 40 meV per Y atom), tetragonal In and O₂ molecules.", "No lower state came from starting with parallel or opposed spins."]}, "run_times": {"relaxation_and_ground_state": ["The learned potential PET-MAD, first guess at the structure, which DFT may not use (5 atoms): 17 s on 4 vCPUs (AMD EPYC).", "r²SCAN single point, 12 runs: from 5 s (5 atoms, 288 k-points, light settings) to 31 s (10 atoms, 144 k-points, spin-polarised, light settings) on 4 vCPUs (Intel Xeon), summing to 3.4 min.", "r²SCAN relaxation (5 atoms, 320 k-points, 5 steps): 14 s on 4 vCPUs (Intel Xeon).", "r²SCAN single point with band energies (5 atoms, 360 k-points, bands at 193 k-points): 16 s on 4 vCPUs (Intel Xeon).", "Together these used 17 vCPU-minutes."]}}